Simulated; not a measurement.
{"formula": "LiNiSnO4", "space_group": "Imma", "property": "magnetic ground state among collinear orders", "method": {"name": "r²SCAN+U (U = 2.4 eV on Ni)", "program": "dft", "known_error": "On oxides and halides with a U in our tests, it told rightly whether a magnet has a net moment or is an antiferromagnet in 158 of 184, missed measured ordered moments by 0.3 μB on average, and gave an order to 10 of 11 that really have none. Its competing phases and elements may have used any of our builds. Put on one zero, their energies agreed within 0.13 meV per atom in nine of ten, but about one magnetic run in fifty ended in another state."}, "notes": ["The moments are spins alone, and a site's is that within a sphere whose radius is about 0.4 of its atom's shortest bond.", "A label such as O1 counts that element's sites, in the structure's order.", "The values with spin–orbit coupling rest on a further run, with no atom moved and the spins started along c. All the others leave it out.", "In our tests on oxides, the gap in r²SCAN with a U missed measured ones by 0.5 eV on average, and was about as often too wide as too narrow."], "caution": "Some of these results are doubtful; see the notes after them.", "values": {"magnetic_order": "ferromagnetic", "kind_of_order_is_decided_in_this_method": true, "net_moment_μB_per_formula_unit": 1.0, "magnetisation_T": 0.15, "site_moments_μB": {"Ni": 1.02, "O1": -0.09, "O2": 0.07}, "with_spin_orbit": {"sizes_of_spin_moments_μB": {"Ni": 1.01}, "net_spin_moment_μB_per_formula_unit": 1.0}, "without_it_on_the_same_k_points": {"sizes_of_spin_moments_μB": {"Ni": 1.02}, "net_spin_moment_μB_per_formula_unit": 1.0}, "list_of_orders": [{"order": "parallel spins", "energy_meV_per_magnetic_atom": 0}, {"order": "spins opposed in none of the Ni–Ni pairs at 2.86 Å, half at 5.35 Å and none at 6.16 Å", "energy_meV_per_magnetic_atom": 4.0}, {"order": "spins opposed in none of the Ni–Ni pairs at 2.86 Å, half at 5.35 Å and all at 6.16 Å", "energy_meV_per_magnetic_atom": 4.0}, {"order": "spins opposed in all of the Ni–Ni pairs at 2.86 Å, all at 5.35 Å and none at 6.16 Å", "energy_meV_per_magnetic_atom": 5.8}]}, "structure": {"cell": {"a": 5.716, "b": 6.155, "c": 8.746}, "sites": [["Li", "4e", 0, 0.25, 0.6275], ["Ni", "4c", 0.25, 0.25, 0.25], ["Sn", "4a", 0, 0, 0], ["O", "8h", 0, 0.0419, 0.2387], ["O", "8i", 0.2372, 0.25, 0.0042]], "relaxed_in": "r²SCAN+U (U = 2.4 eV on Ni)", "starting_structure": "a calculated one from the Materials Project"}, "ground_state": {"method": "r²SCAN+U", "program": "dft", "energy_above_hull_meV_per_atom": 40}, "notes_on_the_results": {"notes": ["By their coarse meshes of k-points, the list's energies can be several meV off.", "Learned potentials relaxed some other structures of this formula and put them higher, and DFT didn't calculate them, so one may still be lower.", "This is the lowest state found from 11 collinear starts. The list's distances and energies, per Ni, are from rougher runs with fewer k-points, on the structure relaxed from parallel spins. With the two compared states relaxed and with the full k-points, the best other state (spins opposed in none of the pairs at 2.86 Å, half at 5.35 Å and all at 6.16 Å) lies 3.9 meV per Ni higher. The list leaves out further states, from +6.1 up.", "The electrons with a U may settle in several states, and this is the lowest that a search found in this cell. A run that starts from free atoms' orbitals, with high parallel spins, ends instead in another insulating state with moments of 2.1 μB. That lies 108 meV per atom above the lowest state that a search of the orbitals finds, with both on a starting guess that a learned potential had relaxed and DFT hadn't."]}}